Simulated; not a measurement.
{"formula": "La4NTeSe2", "space_group": "Cmcm", "property": "Bader charges", "method": {"name": "r²SCAN+rVV10, with Bader's analysis of the density", "program": "our DFT code", "known_error": "In our tests on over 100 crystals, our DFT code's and VASP's mean charges of an element differed by 0.01 e in the median, and by about 0.3 e at most, in perchlorates, where our DFT code's match a calculation with all the electrons."}, "notes": ["Sites are numbered by element in the order of the structure's list, and are given only where an element's atoms differ by 0.05 e or more.", "A Bader charge is not an oxidation state: in a salt it's usually smaller, and in an alloy it also counts how the atoms share the space.", "Our own script averages the atoms' charges, and gives any maximum of the density on a bond between two like atoms of a non-metal or metalloid to those atoms.", "Electrons between the atoms, as in an electride, count as an atom's unless the density has a maximum there.", "The values leave out spin–orbit coupling."], "structure": {"cell": {"a": 4.187, "b": 14.229, "c": 15.279}, "sites": [["La", "4a", 0, 0, 0], ["La", "4c", 0, 0.4102, 0.25], ["La", "8f", 0, 0.2746, 0.6278], ["N", "4c", 0, 0.8215, 0.25], ["Te", "4c", 0, 0.0935, 0.25], ["Se", "8f", 0, 0.3613, 0.0574]], "relaxed_in": "r²SCAN+rVV10", "starting_structure": "a calculated one from the Alexandria database"}, "values": {"mean_charges_e": {"La": 1.55, "N": -1.7, "Te": -1.48, "Se": -1.52}, "charges_of_unlike_sites_e": {"La1": 1.39, "La2": 1.72, "La3": 1.55}, "mean_basin_volumes_Å3": {"La": 24.7, "N": 16.5, "Te": 45.8, "Se": 33.3}}, "ground_state": {"method": "r²SCAN+rVV10", "program": "our DFT code", "energy_above_hull_meV_per_atom": 72, "magnetic_order": "none"}, "run_times": {"this_property": ["Our DFT code, r²SCAN+rVV10 single point with Bader charges (16 atoms, 192 k-points): 18 s on 16 vCPUs (AMD EPYC)."]}}